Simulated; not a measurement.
{"formula": "RbK3Zn2Sn2", "space_group": "Pm", "property": "band gap", "method": {"name": "HSE06, without phonons or spin–orbit coupling, but for the values that name the coupling", "program": "dft", "known_error": "In our tests on 27 semiconductors to which it gave under 1 eV, HSE06 missed the measured gap by 0.2 eV on average."}, "notes": ["HSE06's band edges were sought on its k-mesh, at points where the ground state's bands lie at or near their edges, and where its own levels pointed to a narrower gap. So a place that symmetry doesn't fix is usually taken from those bands, and is only rough.", "The change that spin–orbit coupling makes to the gap is from HSE06 made self-consistent with it.", "Coordinates of k are in the reciprocal axes of the conventional cell."], "structure": {"cell": {"a": 6.742, "b": 6.436, "c": 7.023, "beta": 106.59}, "sites": [["Rb", "1a", 0, 0, 0], ["K", "1a", 0.3416, 0, 0.6668], ["K", "1b", 0.0581, 0.5, 0.3557], ["K", "1b", 0.7146, 0.5, 0.686], ["Zn", "2c", 0.5327, 0.2501, 0.1769], ["Sn", "1a", 0.7667, 0, 0.4323], ["Sn", "1b", 0.2917, 0.5, 0.9267]], "relaxed_in": "r²SCAN", "starting_structure": "a calculated one from the Open Quantum Materials Database"}, "values": {"band_gap_eV": 0.65, "gap_type": "indirect", "valence_top_at": "zone-boundary point k = (0.5, 0, −0.5)", "conduction_bottom_at": "near k = (0.04, 0, 0.04)", "least_direct_gap_eV": 0.96, "least_direct_gap_at": "Γ", "band_gap_with_spin_orbit_eV": 0.65, "least_direct_gap_with_spin_orbit_eV": 0.97}, "ground_state": {"method": "r²SCAN", "program": "dft", "energy_above_hull_meV_per_atom": 2, "band_gap_eV": 0.48, "band_gap_with_spin_orbit_eV": 0.49, "magnetic_order": "none"}, "run_times": {"this_property": ["HSE06 single point with band energies, 2 runs (8 atoms): 6 s (18 k-points, bands at 2 k-points) and 27 s (64 k-points, bands at 3 k-points) on 16 vCPUs.", "HSE06+SOC single point with band energies (8 atoms, 18 k-points, bands at 2 k-points): 70 s on 16 vCPUs (Intel Xeon).", "Together these used 27 vCPU-minutes."]}}